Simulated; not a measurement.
{"formula": "NiSbF", "space_group": "Pmn2_1", "property": "magnetocrystalline anisotropy and orbital moments", "method": {"name": "r²SCAN with spin–orbit coupling, by second variation with a local stand-in for r²SCAN's exchange–correlation kernel in the spins' response", "program": "dft", "known_error": "On 20 ferromagnetic metals in our tests, given their measured structures and orders, it had the measured easy direction for 15 and the anisotropy constant within a factor of two for 10, but another order can reverse its sign."}, "notes": ["The finest k-mesh has 3,456 points, with 67 empty bands and a smearing of 0.1 eV.", "The remaining notes are on the crystal's structure and ground state.", "Without a U, r²SCAN can turn an insulating oxide or halide with moments into a metal.", "r²SCAN can give a metal moments that are too large, or that the real one lacks, and can choose the wrong order."], "caution": "The crystal's structure or ground state is in some doubt; see the notes after the results.", "structure": {"cell": {"a": 3.547, "b": 6.05, "c": 4.73}, "sites": [["Ni", "2a", 0, 0.1865, 0], ["Sb", "2a", 0, 0.5724, 0.2392], ["F", "2a", 0, 0.946, 0.7081]], "relaxed_in": "r²SCAN", "starting_structure": "a calculated one from the Open Quantum Materials Database"}, "values": {"anisotropy_constant_MJ_per_m3": null}, "ground_state": {"method": "r²SCAN", "program": "dft", "energy_above_hull_meV_per_atom": 446, "magnetic_order": "antiferromagnetic"}, "notes_on_the_results": {"notes": ["None of the figures below is given as a value, since it is an oxide or a halide that comes out as a metal, which is often false and then spoils the anisotropy.", "Spin–orbit coupling is added to the collinear state by second variation. In r²SCAN the spin moments within atomic spheres are Ni ±1.09, Sb ±0.04 μB.", "The easiest direction comes out as a. Spins along b cost 0.49 meV per magnetic atom more, and along c, the hardest, 0.69. The barrier between the first two is K = 1.56 MJ/m³, to within about 0.34 from the k-points and their smearing.", "Orbital moments within atomic spheres, in second variation, with the spins along a and then along b, and positive where parallel to the atom's spin: Ni 0.076 and 0.081; Sb 0.003 and 0.000 μB.", "In the calculated order, spins are parallel out to 3.55 Å, and opposed in all of the Ni–Ni pairs at 3.72 Å and in none at 4.73 Å. The real crystal's pattern can be another.", "The remaining notes are on the crystal's structure and ground state.", "The crystal's relaxation moved far from the starting structure."]}, "run_times": {"this_property": ["r²SCAN single point with force-theorem magnetic anisotropy, 2 runs (6 atoms, 432 k-points, spin-polarised): 59 s and 3.1 min (3,456-point k-mesh for the non-self-consistent bands) on 16 vCPUs (AMD EPYC).", "pymatgen, Ewald sums of magnetic dipoles: 2 s on 4 vCPUs (AMD EPYC).", "Together these used 65 vCPU-minutes."]}}